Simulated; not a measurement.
{"formula": "NdVO4", "space_group": "I4_1/amd", "property": "relaxed structure and ground state", "method": {"name": "MS2", "program": "VASP 6.6.1", "in_general": "The crystal is relaxed with density functional theory in VASP, a plane-wave PAW code, using MS2, a meta-GGA functional, with spin. DFT starts from a learned potential's guess (PET-MAD or PET-OMat) where that lies near the starting structure, and from the starting structure too where the guess goes far. A few collinear magnetic orders are tried wherever a moment survives, and the relaxation keeps the starting symmetry unless such an order lowers it. All this is at 0 K, for perfectly ordered crystals, without zero-point energy, spin–orbit coupling, a Hubbard U or long-range dispersion forces. VASP gives the energies, forces and stresses, and our own optimiser moves the atoms and the cell, with the stress corrected for the finite cutoff. In our tests, runs on one structure settled in states up to 0.17 eV per atom apart, and volumes were up to 8% too small.", "caveats": ["Holding 4f in the core can leave false steps in formation energy against La and Lu, which keep it in the valence. We haven't measured them in MS2. A frozen 4f shell overstates the lanthanides' contraction. In our r²SCAN tests against measured cells, insulators' volumes were typically 2% too large with Pr or Nd and 1 to 2% too small with Dy to Tm, against 0.5% too large with Y, La or Lu.", "Our PAW files hold the 4f electrons of Nd in the core, as those of a trivalent ion, so its 4f moments and levels are left out unless a method treats that shell by name."]}, "notes": ["Nd is calculated as trivalent, with its 4f electrons held in the core, so their moment and levels are left out.", "Holding 4f in the core can leave false steps in formation energy against La and Lu, which keep it in the valence. We haven't measured them in MS2. A frozen 4f shell overstates the lanthanides' contraction. In our r²SCAN tests against measured cells, insulators' volumes were typically 2% too large with Pr or Nd and 1 to 2% too small with Dy to Tm, against 0.5% too large with Y, La or Lu."], "structure": {"origin_choice": 2, "cell": {"a": 7.343, "c": 6.406}, "sites": [["Nd", "4a", 0, 0.75, 0.125], ["V", "4b", 0, 0.25, 0.375], ["O", "16h", 0, 0.0702, 0.2051]], "relaxed_in": "MS2", "starting_structure": "a measured one from the Crystallography Open Database", "before_relaxation": {"space_group": "I4_1/amd", "origin_choice": 2, "cell": {"a": 7.33, "c": 6.43}, "sites": [["Nd", "4a", 0, 0.75, 0.125], ["V", "4b", 0, 0.25, 0.375], ["O", "16h", 0, 0.06, 0.225]]}}, "values": {"volume_Å3_per_atom": 14.39, "density_g_per_cm3": 4.98, "formation_energy_eV_per_atom": -3.068, "band_gap_eV": 3.28, "least_direct_gap_eV": 3.28, "magnetic_order_without_4f_moments": "none"}, "measured": ["Measured at an unlisted temperature: a = 7.330 Å and c = 6.430 Å (Milligan and Vernon, Journal of Physical Chemistry 56, 145, 1952; COD 1527827). The relaxed volume is the same. In the measured cell, the relaxed fractional coordinates put every atom within 0.15 Å of its measured place."], "notes_on_the_results": {"notes": ["Relaxed NdVO₄: space group I4_1/amd, 12 atoms in the primitive cell, 14.39 Å³ per atom, 4.98 g/cm³", "Neighbours: Nd has 8 O (4 at 2.41 and 4 at 2.49 Å) [distorted NdO₈ triangular dodecahedron]. V has 4 O at 1.71 Å [VO₄ tetrahedron, angles 101 to 114°]. O has 1 V at 1.71 Å and 2 Nd at 2.41 and 2.49 Å. The shortest Nd–V distance is 3.20 Å.", "DFT ends in this structure both from the starting structure and from a learned potential's guess.", "Formation energy: −3.068 eV per atom, from double hcp Nd (space group P6_3/mmc), bcc V (space group Im-3m) and O₂ molecules.", "Magnetism: no moments survive from a start with parallel spins. Nd's 4f moment is left out, since its 4f electrons are held in the core.", "Band gap (MS2): 3.28 eV, direct, at Γ."]}, "run_times": {"this_calculation": ["The learned potential PET-OMat, first guess at the structure, which DFT may not use (12 atoms): 9 s on 4 vCPUs (AMD EPYC).", "VASP, MS2 single point, 3 runs (12 atoms): from 5.3 min to 10 min (both of those: 3×3×3 k-mesh, spin-polarised, light settings) on 4 vCPUs (AMD EPYC), summing to 21 min.", "The learned potential PET-OMat, finite-difference Hessian to precondition DFT's relaxation, 2 runs (12 atoms): 8 s each on 4 vCPUs (Intel Xeon).", "VASP, MS2 relaxation, 2 runs (12 atoms, 3×3×3 k-mesh): 4.4 min (3 steps) and 7.5 min (5 steps) on 16 vCPUs (AMD EPYC).", "VASP, MS2 single point with band energies (12 atoms, 45 k-points, bands at 69 k-points): 4.8 min on 16 vCPUs (AMD EPYC).", "Together these used 5.8 vCPU-hours."]}}